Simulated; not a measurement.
{"film": "amorphous In–Ga–Zn oxide (In:Ga:Zn = 1:3:6)", "defect": "an added water molecule", "method": "Plane-wave PAW DFT in our DFT code, at the one k-point (¼, ¼, ¼) and at the film's own fixed lattice. r²SCAN found the structures, with the middle of a smooth cutoff at 330 eV in the searches and then at 540 eV. HSE06, DD-PBE0 and HISS are single points at those structures, at 510 eV. DD-PBE0 has 1/ε∞ = 0.288 of exact exchange, by the film's calculated ε∞, and HISS is a double range-separated hybrid. An even number of electrons was relaxed without spin, and then tested for a lower magnetic state in r²SCAN, but not in the hybrids. \"HSE06, relaxed\" is no single point, but has each structure converged again in HSE06. At each charge DFT relaxed starting structures about the site. Where a first round of those gave a form of the wanted sort, with an even number of electrons, a learned potential proposed more. The lowest form of that sort was taken, which needn't be the lowest in the cell. Where hops were searched, it then settled, step by step, into any lower minimum that it reaches with its charge kept, either over less than 0.2 eV or, if that minimum is no hop away, by a way no higher than its lowest hop. The film wasn't annealed about it. Only the neutral molecule was searched, whole or split into two hydroxyls. For those, each H in turn was also tried on every O within 6 Å of the chosen one, so they needn't be neighbours. The first starts lay within about 3.5 Å of the chosen O, and were followed wherever they relaxed to. No dispersion correction was added, which would lower a molecule's energy in the film. Its turning and rattling are treated as harmonic vibrations, which is crude in a wide void. A formation energy counts from the free molecule at rest. A site that has no such form, as one that traps nothing, has no value. Two sites that lead to one form count once. Each quantity is over the sites that have it in all the methods shown, if there are at least four, and a method that lacks over a fifth of its sites isn't shown. Any groups are by the metals about the defect's anion, or for a level or a filling about the O that was taken out.", "film's_making": "The film is modelled by 8 cubic, periodic and stoichiometric cells of 154 atoms, with no surface and no hydrogen of their own. A learned potential cooled each from a melt, at 10 K/ps from 1,900 to 700 K, at no pressure. r²SCAN relaxed the cells to zero pressure, though a cube keeps a shear stress of about 1 GPa, and aged them: it put a vacancy (neutral, and +2) or a proton at each O, or a hydride beside each metal atom, relaxed, undid that and relaxed again, and kept any form that was over 0.04 eV lower with no O–O or metal–metal bond. A wider search can still find lower ones. A sputtered or ALD film isn't made so, and its structure may differ.", "known_errors": {"levels": "At 30 sites of ten such defects in three compositions, r²SCAN's search was repeated with up to twice the starts and other random shakes. Of their 55 forms, 51 kept their energy within 0.05 eV. The other four differed by 0.3 to 0.5 eV (20 to 35% of r²SCAN's mean gap), two each way, so a search can miss a lower form. In cells four times as large, relaxed again in r²SCAN at the lower cutoff and with no new search, 55 formation energies moved by 0.13 eV, and 39 levels by 0.12 (root mean squares; both about 9% of that gap). Those of charged added O, of two holes and of two trapped electrons moved by up to 0.5. At the same structures, 16 r²SCAN levels differed in VASP by 0.04 eV, and 47 formation energies by 0.08 (root mean squares; 3 and 6% of that gap)."}, "lab_check": {"levels": "No energy or level of this defect in an amorphous film was compared with a measurement, so those and their trends with composition are unchecked. In crystals, the enthalpies of making Zn(OH)₂, GaOOH and In(OH)₃ from their metals' oxides and water vapour were compared with measured ones, at 298 K and with r²SCAN's harmonic modes. HSE06's were 20% off (0.14 eV for each H₂O; a root mean square), within our bar of 0.2 eV, DD-PBE0's 19%, HISS's 18% and r²SCAN's 6%. HSE06's changes between metals were off by 97% of the measured changes (0.2 eV), which misses our bar of 50%, mostly as it binds GaOOH's water too weakly. The other hybrids' were about as far off, and r²SCAN's by 25%."}, "density_g/cm³": 5.44, "sites": "8 in 8 cells, each an O that was chosen beside its cell's widest void", "mean_gap_eV": {"r²SCAN": 1.45, "HSE06": 2.63, "DD-PBE0": 3.7, "HISS": 3.53, "HSE06, relaxed": 2.67}, "the formation energy at charge 0, as two hydroxyls, in eV": {"sites": 8, "mean": {"r²SCAN": -1.28, "HSE06": -0.99, "DD-PBE0": -1.04, "HISS": -1.16, "HSE06, relaxed": -0.99}, "standard_deviation": {"r²SCAN": 0.43, "HSE06": 0.43, "DD-PBE0": 0.43, "HISS": 0.46, "HSE06, relaxed": 0.42}, "least": {"r²SCAN": -1.89, "HSE06": -1.63, "DD-PBE0": -1.72, "HISS": -2.01, "HSE06, relaxed": -1.61}, "most": {"r²SCAN": -0.79, "HSE06": -0.53, "DD-PBE0": -0.59, "HISS": -0.65, "HSE06, relaxed": -0.54}}, "the formation energy at charge 0, as a whole molecule, in eV": {"sites": 8, "mean": {"r²SCAN": -0.84, "HSE06": -0.55, "DD-PBE0": -0.58, "HISS": -0.65, "HSE06, relaxed": -0.54}, "standard_deviation": {"r²SCAN": 0.2, "HSE06": 0.25, "DD-PBE0": 0.25, "HISS": 0.28, "HSE06, relaxed": 0.24}, "least": {"r²SCAN": -1.2, "HSE06": -1.02, "DD-PBE0": -1.06, "HISS": -1.17, "HSE06, relaxed": -0.99}, "most": {"r²SCAN": -0.52, "HSE06": -0.15, "DD-PBE0": -0.18, "HISS": -0.16, "HSE06, relaxed": -0.15}}, "the energy of the lowest two hydroxyls over the lowest whole molecule's, in eV": {"sites": 8, "mean": {"r²SCAN": -0.44, "HSE06": -0.44, "DD-PBE0": -0.46, "HISS": -0.51, "HSE06, relaxed": -0.45}, "standard_deviation": {"r²SCAN": 0.36, "HSE06": 0.36, "DD-PBE0": 0.36, "HISS": 0.36, "HSE06, relaxed": 0.36}, "least": {"r²SCAN": -1.11, "HSE06": -1.1, "DD-PBE0": -1.09, "HISS": -1.01, "HSE06, relaxed": -1.1}, "most": {"r²SCAN": 0.0, "HSE06": 0.01, "DD-PBE0": 0.0, "HISS": -0.01, "HSE06, relaxed": 0.0}}}